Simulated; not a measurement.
{"material": "amorphous Hf₀.₈Si₀.₂O₂ on GaN", "family": "amorphous insulators on GaN and silicon carbide", "design": {"channel": "GaN", "host": "Hf", "guest": "Si", "share": 0.2, "nitrogen": 0}, "what": "one periodic stack of amorphous Hf₀.₈Si₀.₂O₂ and GaN(0001), with two interfaces", "formula": "Ga120Hf28H18N120O79Si7", "method": "Quenched from the melt with the learned potential PET-MAD, and partly relaxed in r²SCAN with the channel's inner planes held. The barriers use this stack's line-up, HSE06 edges for the channel, and dielectric-dependent PBE0 edges for the vibrating glass. The channel is two mirrored halves, whose backs are capped with hydrogen and face each other across a gap.", "check_against_measurements": {"summary": "Barriers for holes were compared with 18 photoemission values from three groups, mostly of simple oxides on GaN. A change of insulator within one group's values was 0.63 eV off, against 1.03 eV for predicting no change, but among the metal oxides alone it was hardly better than predicting no change. Barriers for electrons failed the same check (1.6 eV off, no better than no change), and oxynitrides, the interface's own dipole and the other properties are unchecked.", "properties": {"barrier for holes": {"bar": "missed, with an error in a change of 0.63 eV, where 0.5 was allowed and predicting no change gives 1.03", "least_change_taken_as_resolved": "0.65 eV"}}, "failed": {"barrier for electrons": "an error in a change of 1.63 eV, against a bar of 0.50 and 1.60 for predicting no change"}}, "caveats": ["The hybrid's gaps of these glasses can miss those of real films by about 2 eV either way. Silica's is 9.9 eV against a measured 8.9 (Afanas'ev and Stesmans, 2000), and MgO's barriers on GaN are 2.3 eV for holes and 0.1 for electrons, against a measured 1.2 and 2.8 (Supardan and colleagues, 2019)."], "caution": "Some of these results are doubtful; see the notes after them.", "against_photoemission": "This very pair wasn't compared. In the check's HfO₂ on GaN, the barrier for holes is 0.31 eV above the median of 2 series of measurements (whose values span 1.3 eV). This design may miss by another amount.", "quench_ps": 13.8, "barriers_ev": {"electrons": 2.413, "holes": 1.029}, "r2scan_gap_at_one_k_point_ev": 1.974, "largest_force_left_ev_angstrom": 0.549, "structure_from_learned_potential": {"lattice_angstrom": [[9.567, 5.524, 0.0], [-9.567, 5.524, 0.0], [0.0, 0.0, 44.976]], "sites_fractional": [["Ga", 0.9956, 0.4941, 0.6241], ["Ga", 0.1654, 0.8298, 0.6236], ["Ga", 0.9948, 0.0015, 0.627], ["Ga", 0.1611, 0.3292, 0.621], ["Ga", 0.3277, 0.6585, 0.626], ["Ga", 0.3209, 0.1542, 0.6239], ["Ga", 0.4951, 0.4994, 0.6229], ["Ga", 0.6618, 0.8317, 0.6222], ["Ga", 0.4918, 0.9959, 0.6267], ["Ga", 0.6619, 0.3288, 0.6221], ["Ga", 0.836, 0.667, 0.6239], ["Ga", 0.8278, 0.1637, 0.6202], ["N", 0.1632, 0.6597, 0.6102], ["N", 0.3299, 0.9933, 0.6083], ["N", 0.1584, 0.161, 0.6091], ["N", 0.3308, 0.4976, 0.6087], ["N", 0.4926, 0.8285, 0.6108], ["N", 0.492, 0.3282, 0.6109], ["N", 0.6672, 0.6662, 0.6099], ["N", 0.8285, 0.9966, 0.6087], ["N", 0.6581, 0.1607, 0.6093], ["N", 0.8307, 0.498, 0.6092], ["N", 0.9994, 0.8362, 0.6111], ["N", 0.9926, 0.3304, 0.608], ["Ga", 0.1668, 0.6656, 0.5667], ["Ga", 0.3334, 0.9989, 0.566], ["Ga", 0.1652, 0.1649, 0.5662], ["Ga", 0.3333, 0.5005, 0.5658], ["Ga", 0.4981, 0.833, 0.5669], ["Ga", 0.4982, 0.3322, 0.5666], ["Ga", 0.6672, 0.6668, 0.5661], ["Ga", 0.8336, 0.9992, 0.5657], ["Ga", 0.6644, 0.165, 0.5659], ["Ga", 0.8338, 0.5002, 0.566], ["Ga", 0.0005, 0.8347, 0.567], ["Ga", 0.9991, 0.3337, 0.5653], ["N", 0.0, 0.5, 0.5519], ["N", 0.1667, 0.8333, 0.5519], ["N", 0.0, 0.0, 0.5519], ["N", 0.1667, 0.3333, 0.5519], ["N", 0.3333, 0.6667, 0.5519], ["N", 0.3333, 0.1667, 0.5519], ["N", 0.5, 0.5, 0.5519], ["N", 0.6667, 0.8333, 0.5519], ["N", 0.5, 0.0, 0.5519], ["N", 0.6667, 0.3333, 0.5519], ["N", 0.8333, 0.6667, 0.5519], ["N", 0.8333, 0.1667, 0.5519], ["Ga", 0.0, 0.5, 0.5083], ["Ga", 0.1667, 0.8333, 0.5083], ["Ga", 0.0, 0.0, 0.5083], ["Ga", 0.1667, 0.3333, 0.5083], ["Ga", 0.3333, 0.6667, 0.5083], ["Ga", 0.3333, 0.1667, 0.5083], ["Ga", 0.5, 0.5, 0.5083], ["Ga", 0.6667, 0.8333, 0.5083], ["Ga", 0.5, 0.0, 0.5083], ["Ga", 0.6667, 0.3333, 0.5083], ["Ga", 0.8333, 0.6667, 0.5083], ["Ga", 0.8333, 0.1667, 0.5083], ["N", 0.1667, 0.6667, 0.4941], ["N", 0.3333, 1.0, 0.4941], ["N", 0.1667, 0.1667, 0.4941], ["N", 0.3333, 0.5, 0.4941], ["N", 0.5, 0.8333, 0.4941], ["N", 0.5, 0.3333, 0.4941], ["N", 0.6667, 0.6667, 0.4941], ["N", 0.8333, 1.0, 0.4941], ["N", 0.6667, 0.1667, 0.4941], ["N", 0.8333, 0.5, 0.4941], ["N", 0.0, 0.8333, 0.4941], ["N", 1.0, 0.3333, 0.4941], ["Ga", 0.1667, 0.6667, 0.4506], ["Ga", 0.3333, 1.0, 0.4506], ["Ga", 0.1667, 0.1667, 0.4506], ["Ga", 0.3333, 0.5, 0.4506], ["Ga", 0.5, 0.8333, 0.4506], ["Ga", 0.5, 0.3333, 0.4506], ["Ga", 0.6667, 0.6667, 0.4506], ["Ga", 0.8333, 1.0, 0.4506], ["Ga", 0.6667, 0.1667, 0.4506], ["Ga", 0.8333, 0.5, 0.4506], ["Ga", 0.0, 0.8333, 0.4506], ["Ga", 1.0, 0.3333, 0.4506], ["N", 0.0, 0.5, 0.4364], ["N", 0.1667, 0.8333, 0.4364], ["N", 0.0, 0.0, 0.4364], ["N", 0.1667, 0.3333, 0.4364], ["N", 0.3333, 0.6667, 0.4364], ["N", 0.3333, 0.1667, 0.4364], ["N", 0.5, 0.5, 0.4364], ["N", 0.6667, 0.8333, 0.4364], ["N", 0.5, 0.0, 0.4364], ["N", 0.6667, 0.3333, 0.4364], ["N", 0.8333, 0.6667, 0.4364], ["N", 0.8333, 0.1667, 0.4364], ["Ga", 0.0, 0.5, 0.3929], ["Ga", 0.1667, 0.8333, 0.3929], ["Ga", 0.0, 0.0, 0.3929], ["Ga", 0.1667, 0.3333, 0.3929], ["Ga", 0.3333, 0.6667, 0.3929], ["Ga", 0.3333, 0.1667, 0.3929], ["Ga", 0.5, 0.5, 0.3929], ["Ga", 0.6667, 0.8333, 0.3929], ["Ga", 0.5, 0.0, 0.3929], ["Ga", 0.6667, 0.3333, 0.3929], ["Ga", 0.8333, 0.6667, 0.3929], ["Ga", 0.8333, 0.1667, 0.3929], ["N", 0.1667, 0.6667, 0.3786], ["N", 0.3333, 1.0, 0.3786], ["N", 0.1667, 0.1667, 0.3786], ["N", 0.3333, 0.5, 0.3786], ["N", 0.5, 0.8333, 0.3786], ["N", 0.5, 0.3333, 0.3786], ["N", 0.6667, 0.6667, 0.3786], ["N", 0.8333, 1.0, 0.3786], ["N", 0.6667, 0.1667, 0.3786], ["N", 0.8333, 0.5, 0.3786], ["N", 0.0, 0.8333, 0.3786], ["N", 1.0, 0.3333, 0.3786], ["H", 0.3333, 1.0, 0.3559], ["H", 0.1667, 0.1667, 0.3559], ["H", 0.3333, 0.5, 0.3559], ["H", 0.5, 0.8333, 0.3559], ["H", 0.6667, 0.6667, 0.3559], ["H", 0.6667, 0.1667, 0.3559], ["H", 0.8333, 0.5, 0.3559], ["H", 0.0, 0.8333, 0.3559], ["H", 1.0, 0.3333, 0.3559], ["Ga", 0.0, 0.5002, 0.9981], ["Ga", 0.1662, 0.8339, 0.007], ["Ga", 0.9956, 0.0018, 0.0032], ["Ga", 0.1704, 0.3373, 0.0035], ["Ga", 0.3347, 0.6636, 0.9979], ["Ga", 0.3329, 0.168, 0.0025], ["Ga", 0.5037, 0.5017, 0.9995], ["Ga", 0.6742, 0.8293, 0.9994], ["Ga", 0.5112, 0.0079, 0.9974], ["Ga", 0.6736, 0.343, 0.0026], ["Ga", 0.8378, 0.6709, 0.9971], ["Ga", 0.8384, 0.1702, 0.0007], ["N", 0.1677, 0.6667, 0.0132], ["N", 0.3384, 0.0002, 0.0132], ["N", 0.1671, 0.1669, 0.0158], ["N", 0.3389, 0.5036, 0.0151], ["N", 0.5034, 0.8347, 0.0107], ["N", 0.5001, 0.333, 0.0149], ["N", 0.6709, 0.6618, 0.015], ["N", 0.8301, 0.001, 0.0158], ["N", 0.6707, 0.1725, 0.0145], ["N", 0.8419, 0.5079, 0.0143], ["N", 0.0008, 0.836, 0.015], ["N", 0.0029, 0.339, 0.0149], ["Ga", 0.1665, 0.6642, 0.0579], ["Ga", 0.3361, 0.0013, 0.0582], ["Ga", 0.1666, 0.1668, 0.0588], ["Ga", 0.3352, 0.5011, 0.058], ["Ga", 0.5008, 0.8334, 0.0562], ["Ga", 0.5006, 0.3346, 0.0581], ["Ga", 0.6674, 0.6656, 0.0576], ["Ga", 0.8319, 1.0, 0.0584], ["Ga", 0.6673, 0.1673, 0.0577], ["Ga", 0.8353, 0.5021, 0.0575], ["Ga", 0.9978, 0.8326, 0.0587], ["Ga", 0.9996, 0.3341, 0.058], ["N", 0.0, 0.5, 0.072], ["N", 0.1667, 0.8333, 0.072], ["N", 0.0, 0.0, 0.072], ["N", 0.1667, 0.3333, 0.072], ["N", 0.3333, 0.6667, 0.072], ["N", 0.3333, 0.1667, 0.072], ["N", 0.5, 0.5, 0.072], ["N", 0.6667, 0.8333, 0.072], ["N", 0.5, 0.0, 0.072], ["N", 0.6667, 0.3333, 0.072], ["N", 0.8333, 0.6667, 0.072], ["N", 0.8333, 0.1667, 0.072], ["Ga", 0.0, 0.5, 0.1155], ["Ga", 0.1667, 0.8333, 0.1155], ["Ga", 0.0, 0.0, 0.1155], ["Ga", 0.1667, 0.3333, 0.1155], ["Ga", 0.3333, 0.6667, 0.1155], ["Ga", 0.3333, 0.1667, 0.1155], ["Ga", 0.5, 0.5, 0.1155], ["Ga", 0.6667, 0.8333, 0.1155], ["Ga", 0.5, 0.0, 0.1155], ["Ga", 0.6667, 0.3333, 0.1155], ["Ga", 0.8333, 0.6667, 0.1155], ["Ga", 0.8333, 0.1667, 0.1155], ["N", 0.1667, 0.6667, 0.1297], ["N", 0.3333, 1.0, 0.1297], ["N", 0.1667, 0.1667, 0.1297], ["N", 0.3333, 0.5, 0.1297], ["N", 0.5, 0.8333, 0.1297], ["N", 0.5, 0.3333, 0.1297], ["N", 0.6667, 0.6667, 0.1297], ["N", 0.8333, 1.0, 0.1297], ["N", 0.6667, 0.1667, 0.1297], ["N", 0.8333, 0.5, 0.1297], ["N", 0.0, 0.8333, 0.1297], ["N", 1.0, 0.3333, 0.1297], ["Ga", 0.1667, 0.6667, 0.1732], ["Ga", 0.3333, 1.0, 0.1732], ["Ga", 0.1667, 0.1667, 0.1732], ["Ga", 0.3333, 0.5, 0.1732], ["Ga", 0.5, 0.8333, 0.1732], ["Ga", 0.5, 0.3333, 0.1732], ["Ga", 0.6667, 0.6667, 0.1732], ["Ga", 0.8333, 1.0, 0.1732], ["Ga", 0.6667, 0.1667, 0.1732], ["Ga", 0.8333, 0.5, 0.1732], ["Ga", 0.0, 0.8333, 0.1732], ["Ga", 1.0, 0.3333, 0.1732], ["N", 0.0, 0.5, 0.1875], ["N", 0.1667, 0.8333, 0.1875], ["N", 0.0, 0.0, 0.1875], ["N", 0.1667, 0.3333, 0.1875], ["N", 0.3333, 0.6667, 0.1875], ["N", 0.3333, 0.1667, 0.1875], ["N", 0.5, 0.5, 0.1875], ["N", 0.6667, 0.8333, 0.1875], ["N", 0.5, 0.0, 0.1875], ["N", 0.6667, 0.3333, 0.1875], ["N", 0.8333, 0.6667, 0.1875], ["N", 0.8333, 0.1667, 0.1875], ["Ga", 0.0, 0.5, 0.231], ["Ga", 0.1667, 0.8333, 0.231], ["Ga", 0.0, 0.0, 0.231], ["Ga", 0.1667, 0.3333, 0.231], ["Ga", 0.3333, 0.6667, 0.231], ["Ga", 0.3333, 0.1667, 0.231], ["Ga", 0.5, 0.5, 0.231], ["Ga", 0.6667, 0.8333, 0.231], ["Ga", 0.5, 0.0, 0.231], ["Ga", 0.6667, 0.3333, 0.231], ["Ga", 0.8333, 0.6667, 0.231], ["Ga", 0.8333, 0.1667, 0.231], ["N", 0.1667, 0.6667, 0.2452], ["N", 0.3333, 1.0, 0.2452], ["N", 0.1667, 0.1667, 0.2452], ["N", 0.3333, 0.5, 0.2452], ["N", 0.5, 0.8333, 0.2452], ["N", 0.5, 0.3333, 0.2452], ["N", 0.6667, 0.6667, 0.2452], ["N", 0.8333, 1.0, 0.2452], ["N", 0.6667, 0.1667, 0.2452], ["N", 0.8333, 0.5, 0.2452], ["N", 0.0, 0.8333, 0.2452], ["N", 1.0, 0.3333, 0.2452], ["H", 0.3333, 1.0, 0.2679], ["H", 0.1667, 0.1667, 0.2679], ["H", 0.3333, 0.5, 0.2679], ["H", 0.5, 0.8333, 0.2679], ["H", 0.6667, 0.6667, 0.2679], ["H", 0.6667, 0.1667, 0.2679], ["H", 0.8333, 0.5, 0.2679], ["H", 0.0, 0.8333, 0.2679], ["H", 1.0, 0.3333, 0.2679], ["Si", 0.5409, 0.519, 0.9254], ["O", 0.0964, 0.5758, 0.8249], ["O", 0.679, 0.3392, 0.6634], ["O", 0.8487, 0.6502, 0.6653], ["Hf", 0.0799, 0.6327, 0.8694], ["O", 0.5511, 0.1755, 0.7781], ["O", 0.6153, 0.3121, 0.8618], ["O", 0.3733, 0.2895, 0.7602], ["Hf", 0.1538, 0.1556, 0.9404], ["Hf", 0.3007, 0.9735, 0.6892], ["Hf", 0.0596, 0.9128, 0.8721], ["O", 0.3683, 0.7788, 0.7897], ["O", 0.9343, 0.9948, 0.6662], ["Hf", 0.2483, 0.1647, 0.7899], ["Hf", 0.4163, 0.2457, 0.8688], ["O", 0.6589, 0.0133, 0.7816], ["O", 0.2961, 0.9948, 0.7989], ["O", 0.9038, 0.6875, 0.958], ["Si", 0.3592, 0.2688, 0.7242], ["O", 0.1772, 0.5119, 0.7737], ["O", 0.2654, 0.0855, 0.6608], ["O", 0.5467, 0.0664, 0.9571], ["O", 0.2911, 0.7843, 0.8543], ["O", 0.4804, 0.3593, 0.912], ["Hf", 0.6882, 0.6975, 0.7566], ["O", 0.0748, 0.993, 0.914], ["O", 0.7902, 0.2388, 0.8259], ["O", 0.7252, 0.7986, 0.9634], ["O", 0.9828, 0.3276, 0.7151], ["O", 0.2711, 0.0366, 0.8622], ["O", 0.6783, 0.3913, 0.9625], ["O", 0.6594, 0.651, 0.7112], ["Hf", 0.5131, 0.6876, 0.6927], ["O", 0.8053, 0.1448, 0.6625], ["O", 0.0477, 0.7528, 0.8972], ["O", 0.3246, 0.1116, 0.7194], ["O", 0.6589, 0.8568, 0.6652], ["O", 0.9891, 0.4842, 0.9545], ["O", 0.0801, 0.3619, 0.8543], ["Hf", 0.4056, 0.6843, 0.8801], ["O", 0.5595, 0.7941, 0.7366], ["Si", 0.0562, 0.8537, 0.7514], ["Hf", 0.6506, 0.3496, 0.7534], ["Hf", 0.1947, 0.7823, 0.8097], ["O", 0.6428, 0.5117, 0.7674], ["O", 0.8483, 0.1739, 0.9606], ["O", 0.4686, 0.5883, 0.9066], ["Si", 0.7928, 0.125, 0.8038], ["O", 0.4277, 0.8428, 0.9044], ["O", 0.1384, 0.3322, 0.6599], ["O", 0.7778, 0.0, 0.8256], ["Si", 0.1221, 0.2607, 0.8721], ["O", 0.1102, 0.0076, 0.765], ["O", 0.8885, 0.7772, 0.7541], ["Hf", 0.9859, 0.3809, 0.7581], ["O", 0.4274, 0.1147, 0.9032], ["O", 0.1601, 0.3229, 0.9628], ["O", 0.5893, 0.8266, 0.8596], ["Hf", 0.5171, 0.2221, 0.9389], ["O", 0.5043, 0.0191, 0.8294], ["Hf", 0.7975, 0.9873, 0.8718], ["Hf", 0.3045, 0.7017, 0.7466], ["O", 0.875, 0.1878, 0.8927], ["O", 0.712, 0.285, 0.9181], ["O", 0.9015, 0.4774, 0.8881], ["O", 0.3537, 0.5801, 0.7216], ["O", 0.1178, 0.7611, 0.7684], ["O", 0.7663, 0.0172, 0.7118], ["O", 0.3346, 0.6285, 0.667], ["Hf", 0.7722, 0.2801, 0.8687], ["O", 0.4659, 0.9929, 0.6668], ["O", 0.9849, 0.4793, 0.6664], ["O", 0.1403, 0.2881, 0.9089], ["O", 0.094, 0.8407, 0.7162], ["O", 0.5291, 0.359, 0.7154], ["O", 0.0541, 0.7802, 0.8391], ["Hf", 0.7241, 0.1002, 0.9275], ["O", 0.6258, 0.7393, 0.7941], ["O", 0.6379, 0.0711, 0.8804], ["O", 0.195, 0.5728, 0.896], ["O", 0.2849, 0.6166, 0.9592], ["Hf", 0.4269, 0.9709, 0.8749], ["O", 0.3825, 0.6133, 0.8351], ["Hf", 0.8544, 0.8319, 0.9309], ["O", 0.0254, 0.0941, 0.8631], ["Hf", 0.8127, 0.3041, 0.6897], ["O", 0.9199, 0.2072, 0.7805], ["O", 0.3258, 0.1658, 0.9604], ["O", 0.2608, 0.3216, 0.7104], ["Hf", 0.1498, 0.4682, 0.9353], ["O", 0.6793, 0.2042, 0.7236], ["Hf", 0.6667, 0.5011, 0.686], ["Si", 0.4591, 0.107, 0.8078], ["O", 0.9947, 0.0059, 0.9627], ["O", 0.7121, 0.5997, 0.9194], ["Hf", 0.2029, 0.4654, 0.8188], ["O", 0.1858, 0.2867, 0.8048], ["O", 0.1322, 0.6024, 0.7187], ["O", 0.1576, 0.7909, 0.6643], ["O", 0.4219, 0.2254, 0.8209], ["Hf", 0.5487, 0.8316, 0.8155], ["Hf", 0.1826, 0.441, 0.6948], ["Hf", 0.8344, 0.507, 0.9308], ["O", 0.8415, 0.4185, 0.7685], ["Hf", 0.0111, 0.6544, 0.6924], ["O", 0.8195, 0.4839, 0.7111], ["Hf", 0.6067, 0.9999, 0.738], ["Si", 0.8013, 0.0029, 0.6777], ["O", 0.2853, 0.317, 0.8631], ["O", 0.7516, 0.9393, 0.9168], ["O", 0.5243, 0.5355, 0.664], ["O", 0.852, 0.84, 0.8812], ["O", 0.3979, 0.8971, 0.7272], ["O", 0.4919, 0.4978, 0.9594]]}, "structure_after_r2scan": {"lattice_angstrom": [[9.567, 5.524, 0.0], [-9.567, 5.524, 0.0], [0.0, 0.0, 44.976]], "sites_fractional": [["Ga", 0.9992, 0.494, 0.6251], ["Ga", 0.1678, 0.8296, 0.6235], ["Ga", 0.9983, 0.002, 0.6256], ["Ga", 0.1652, 0.3314, 0.622], ["Ga", 0.3347, 0.6603, 0.6267], ["Ga", 0.3272, 0.158, 0.6239], ["Ga", 0.5004, 0.5007, 0.6238], ["Ga", 0.6664, 0.8342, 0.6227], ["Ga", 0.495, 0.9971, 0.6267], ["Ga", 0.6673, 0.3284, 0.6234], ["Ga", 0.8368, 0.6659, 0.6246], ["Ga", 0.8315, 0.1661, 0.6182], ["N", 0.1677, 0.6601, 0.6109], ["N", 0.3317, 0.9944, 0.6087], ["N", 0.1633, 0.1635, 0.6095], ["N", 0.3357, 0.4987, 0.6092], ["N", 0.4973, 0.8304, 0.6111], ["N", 0.4987, 0.3305, 0.6112], ["N", 0.6705, 0.6685, 0.6102], ["N", 0.8318, 0.9972, 0.6082], ["N", 0.6598, 0.161, 0.6089], ["N", 0.8342, 0.4982, 0.6097], ["N", 0.001, 0.8349, 0.6111], ["N", 0.9982, 0.333, 0.6078], ["Ga", 0.1673, 0.6654, 0.5671], ["Ga", 0.3335, 0.9991, 0.5662], ["Ga", 0.1659, 0.1658, 0.5663], ["Ga", 0.334, 0.5007, 0.5662], ["Ga", 0.4988, 0.8332, 0.5672], ["Ga", 0.4994, 0.3327, 0.5669], ["Ga", 0.6677, 0.6671, 0.5664], ["Ga", 0.8336, 0.9988, 0.5654], ["Ga", 0.664, 0.1654, 0.5658], ["Ga", 0.834, 0.4999, 0.5665], ["Ga", 0.0003, 0.8341, 0.567], ["Ga", 0.0006, 0.3347, 0.5652], ["N", 0.0, 0.5, 0.5519], ["N", 0.1667, 0.8333, 0.5519], ["N", 0.0, 0.0, 0.5519], ["N", 0.1667, 0.3333, 0.5519], ["N", 0.3333, 0.6667, 0.5519], ["N", 0.3333, 0.1667, 0.5519], ["N", 0.5, 0.5, 0.5519], ["N", 0.6667, 0.8333, 0.5519], ["N", 0.5, 0.0, 0.5519], ["N", 0.6667, 0.3333, 0.5519], ["N", 0.8333, 0.6667, 0.5519], ["N", 0.8333, 0.1667, 0.5519], ["Ga", 0.0, 0.5, 0.5083], ["Ga", 0.1667, 0.8333, 0.5083], ["Ga", 0.0, 0.0, 0.5083], ["Ga", 0.1667, 0.3333, 0.5083], ["Ga", 0.3333, 0.6667, 0.5083], ["Ga", 0.3333, 0.1667, 0.5083], ["Ga", 0.5, 0.5, 0.5083], ["Ga", 0.6667, 0.8333, 0.5083], ["Ga", 0.5, 0.0, 0.5083], ["Ga", 0.6667, 0.3333, 0.5083], ["Ga", 0.8333, 0.6667, 0.5083], ["Ga", 0.8333, 0.1667, 0.5083], ["N", 0.1667, 0.6667, 0.4941], ["N", 0.3333, 1.0, 0.4941], ["N", 0.1667, 0.1667, 0.4941], ["N", 0.3333, 0.5, 0.4941], ["N", 0.5, 0.8333, 0.4941], ["N", 0.5, 0.3333, 0.4941], ["N", 0.6667, 0.6667, 0.4941], ["N", 0.8333, 1.0, 0.4941], ["N", 0.6667, 0.1667, 0.4941], ["N", 0.8333, 0.5, 0.4941], ["N", 0.0, 0.8333, 0.4941], ["N", 1.0, 0.3333, 0.4941], ["Ga", 0.1667, 0.6667, 0.4506], ["Ga", 0.3333, 1.0, 0.4506], ["Ga", 0.1667, 0.1667, 0.4506], ["Ga", 0.3333, 0.5, 0.4506], ["Ga", 0.5, 0.8333, 0.4506], ["Ga", 0.5, 0.3333, 0.4506], ["Ga", 0.6667, 0.6667, 0.4506], ["Ga", 0.8333, 1.0, 0.4506], ["Ga", 0.6667, 0.1667, 0.4506], ["Ga", 0.8333, 0.5, 0.4506], ["Ga", 0.0, 0.8333, 0.4506], ["Ga", 1.0, 0.3333, 0.4506], ["N", 0.0, 0.5, 0.4364], ["N", 0.1667, 0.8333, 0.4364], ["N", 0.0, 0.0, 0.4364], ["N", 0.1667, 0.3333, 0.4364], ["N", 0.3333, 0.6667, 0.4364], ["N", 0.3333, 0.1667, 0.4364], ["N", 0.5, 0.5, 0.4364], ["N", 0.6667, 0.8333, 0.4364], ["N", 0.5, 0.0, 0.4364], ["N", 0.6667, 0.3333, 0.4364], ["N", 0.8333, 0.6667, 0.4364], ["N", 0.8333, 0.1667, 0.4364], ["Ga", 0.0, 0.5, 0.3929], ["Ga", 0.1667, 0.8333, 0.3929], ["Ga", 0.0, 0.0, 0.3929], ["Ga", 0.1667, 0.3333, 0.3929], ["Ga", 0.3333, 0.6667, 0.3929], ["Ga", 0.3333, 0.1667, 0.3929], ["Ga", 0.5, 0.5, 0.3929], ["Ga", 0.6667, 0.8333, 0.3929], ["Ga", 0.5, 0.0, 0.3929], ["Ga", 0.6667, 0.3333, 0.3929], ["Ga", 0.8333, 0.6667, 0.3929], ["Ga", 0.8333, 0.1667, 0.3929], ["N", 0.1667, 0.6667, 0.3786], ["N", 0.3333, 1.0, 0.3786], ["N", 0.1667, 0.1667, 0.3786], ["N", 0.3333, 0.5, 0.3786], ["N", 0.5, 0.8333, 0.3786], ["N", 0.5, 0.3333, 0.3786], ["N", 0.6667, 0.6667, 0.3786], ["N", 0.8333, 1.0, 0.3786], ["N", 0.6667, 0.1667, 0.3786], ["N", 0.8333, 0.5, 0.3786], ["N", 0.0, 0.8333, 0.3786], ["N", 1.0, 0.3333, 0.3786], ["H", 0.3333, 1.0, 0.3559], ["H", 0.1667, 0.1667, 0.3559], ["H", 0.3333, 0.5, 0.3559], ["H", 0.5, 0.8333, 0.3559], ["H", 0.6667, 0.6667, 0.3559], ["H", 0.6667, 0.1667, 0.3559], ["H", 0.8333, 0.5, 0.3559], ["H", 0.0, 0.8333, 0.3559], ["H", 1.0, 0.3333, 0.3559], ["Ga", 0.998, 0.5007, 0.9975], ["Ga", 0.1649, 0.834, 0.006], ["Ga", 0.9952, 0.0033, 0.0023], ["Ga", 0.1689, 0.338, 0.0028], ["Ga", 0.3333, 0.6648, 0.9978], ["Ga", 0.3318, 0.1697, 0.002], ["Ga", 0.503, 0.5026, 0.9996], ["Ga", 0.6735, 0.8305, 0.999], ["Ga", 0.5096, 0.0111, 0.9969], ["Ga", 0.6736, 0.345, 0.0016], ["Ga", 0.8359, 0.6738, 0.996], ["Ga", 0.8361, 0.17, 0.0002], ["N", 0.1661, 0.667, 0.0131], ["N", 0.3366, 0.0014, 0.013], ["N", 0.1662, 0.1686, 0.0155], ["N", 0.3375, 0.5041, 0.0148], ["N", 0.5029, 0.837, 0.0102], ["N", 0.4999, 0.3337, 0.0146], ["N", 0.6691, 0.6628, 0.015], ["N", 0.83, 0.0022, 0.0156], ["N", 0.6699, 0.1742, 0.0144], ["N", 0.8411, 0.5101, 0.014], ["N", 1.0, 0.8377, 0.0146], ["N", 0.0012, 0.3395, 0.0145], ["Ga", 0.1661, 0.6642, 0.0576], ["Ga", 0.3356, 0.0013, 0.0579], ["Ga", 0.1663, 0.1669, 0.0585], ["Ga", 0.3349, 0.5009, 0.0577], ["Ga", 0.501, 0.834, 0.056], ["Ga", 0.5006, 0.3345, 0.0578], ["Ga", 0.6673, 0.6657, 0.0575], ["Ga", 0.832, 0.0001, 0.0581], ["Ga", 0.6675, 0.1678, 0.0574], ["Ga", 0.8352, 0.5024, 0.0571], ["Ga", 0.9976, 0.8327, 0.0582], ["Ga", 0.9993, 0.3342, 0.0576], ["N", 0.0, 0.5, 0.072], ["N", 0.1667, 0.8333, 0.072], ["N", 0.0, 0.0, 0.072], ["N", 0.1667, 0.3333, 0.072], ["N", 0.3333, 0.6667, 0.072], ["N", 0.3333, 0.1667, 0.072], ["N", 0.5, 0.5, 0.072], ["N", 0.6667, 0.8333, 0.072], ["N", 0.5, 0.0, 0.072], ["N", 0.6667, 0.3333, 0.072], ["N", 0.8333, 0.6667, 0.072], ["N", 0.8333, 0.1667, 0.072], ["Ga", 0.0, 0.5, 0.1155], ["Ga", 0.1667, 0.8333, 0.1155], ["Ga", 0.0, 0.0, 0.1155], ["Ga", 0.1667, 0.3333, 0.1155], ["Ga", 0.3333, 0.6667, 0.1155], ["Ga", 0.3333, 0.1667, 0.1155], ["Ga", 0.5, 0.5, 0.1155], ["Ga", 0.6667, 0.8333, 0.1155], ["Ga", 0.5, 0.0, 0.1155], ["Ga", 0.6667, 0.3333, 0.1155], ["Ga", 0.8333, 0.6667, 0.1155], ["Ga", 0.8333, 0.1667, 0.1155], ["N", 0.1667, 0.6667, 0.1297], ["N", 0.3333, 1.0, 0.1297], ["N", 0.1667, 0.1667, 0.1297], ["N", 0.3333, 0.5, 0.1297], ["N", 0.5, 0.8333, 0.1297], ["N", 0.5, 0.3333, 0.1297], ["N", 0.6667, 0.6667, 0.1297], ["N", 0.8333, 1.0, 0.1297], ["N", 0.6667, 0.1667, 0.1297], ["N", 0.8333, 0.5, 0.1297], ["N", 0.0, 0.8333, 0.1297], ["N", 1.0, 0.3333, 0.1297], ["Ga", 0.1667, 0.6667, 0.1732], ["Ga", 0.3333, 1.0, 0.1732], ["Ga", 0.1667, 0.1667, 0.1732], ["Ga", 0.3333, 0.5, 0.1732], ["Ga", 0.5, 0.8333, 0.1732], ["Ga", 0.5, 0.3333, 0.1732], ["Ga", 0.6667, 0.6667, 0.1732], ["Ga", 0.8333, 1.0, 0.1732], ["Ga", 0.6667, 0.1667, 0.1732], ["Ga", 0.8333, 0.5, 0.1732], ["Ga", 0.0, 0.8333, 0.1732], ["Ga", 1.0, 0.3333, 0.1732], ["N", 0.0, 0.5, 0.1875], ["N", 0.1667, 0.8333, 0.1875], ["N", 0.0, 0.0, 0.1875], ["N", 0.1667, 0.3333, 0.1875], ["N", 0.3333, 0.6667, 0.1875], ["N", 0.3333, 0.1667, 0.1875], ["N", 0.5, 0.5, 0.1875], ["N", 0.6667, 0.8333, 0.1875], ["N", 0.5, 0.0, 0.1875], ["N", 0.6667, 0.3333, 0.1875], ["N", 0.8333, 0.6667, 0.1875], ["N", 0.8333, 0.1667, 0.1875], ["Ga", 0.0, 0.5, 0.231], ["Ga", 0.1667, 0.8333, 0.231], ["Ga", 0.0, 0.0, 0.231], ["Ga", 0.1667, 0.3333, 0.231], ["Ga", 0.3333, 0.6667, 0.231], ["Ga", 0.3333, 0.1667, 0.231], ["Ga", 0.5, 0.5, 0.231], ["Ga", 0.6667, 0.8333, 0.231], ["Ga", 0.5, 0.0, 0.231], ["Ga", 0.6667, 0.3333, 0.231], ["Ga", 0.8333, 0.6667, 0.231], ["Ga", 0.8333, 0.1667, 0.231], ["N", 0.1667, 0.6667, 0.2452], ["N", 0.3333, 1.0, 0.2452], ["N", 0.1667, 0.1667, 0.2452], ["N", 0.3333, 0.5, 0.2452], ["N", 0.5, 0.8333, 0.2452], ["N", 0.5, 0.3333, 0.2452], ["N", 0.6667, 0.6667, 0.2452], ["N", 0.8333, 1.0, 0.2452], ["N", 0.6667, 0.1667, 0.2452], ["N", 0.8333, 0.5, 0.2452], ["N", 0.0, 0.8333, 0.2452], ["N", 1.0, 0.3333, 0.2452], ["H", 0.3333, 1.0, 0.2679], ["H", 0.1667, 0.1667, 0.2679], ["H", 0.3333, 0.5, 0.2679], ["H", 0.5, 0.8333, 0.2679], ["H", 0.6667, 0.6667, 0.2679], ["H", 0.6667, 0.1667, 0.2679], ["H", 0.8333, 0.5, 0.2679], ["H", 0.0, 0.8333, 0.2679], ["H", 1.0, 0.3333, 0.2679], ["Si", 0.5387, 0.5248, 0.9253], ["O", 0.1069, 0.5961, 0.8251], ["O", 0.6889, 0.3303, 0.6648], ["O", 0.8469, 0.6448, 0.666], ["Hf", 0.0757, 0.6395, 0.8687], ["O", 0.5708, 0.2059, 0.7818], ["O", 0.6008, 0.2916, 0.8595], ["O", 0.355, 0.2966, 0.7612], ["Hf", 0.1537, 0.1604, 0.9391], ["Hf", 0.3079, 0.9836, 0.6893], ["Hf", 0.0527, 0.9174, 0.871], ["O", 0.3604, 0.7718, 0.7928], ["O", 0.9507, 0.0058, 0.6652], ["Hf", 0.2288, 0.1767, 0.7901], ["Hf", 0.4081, 0.2546, 0.8672], ["O", 0.6174, 0.9844, 0.7857], ["O", 0.2968, 0.021, 0.7952], ["O", 0.9045, 0.6896, 0.9573], ["Si", 0.3719, 0.2764, 0.7255], ["O", 0.1853, 0.5181, 0.7734], ["O", 0.2881, 0.1072, 0.6622], ["O", 0.5397, 0.0739, 0.9571], ["O", 0.2893, 0.7931, 0.8578], ["O", 0.4758, 0.3673, 0.9103], ["Hf", 0.7018, 0.6944, 0.7567], ["O", 0.0741, 0.9983, 0.9129], ["O", 0.7904, 0.2158, 0.8256], ["O", 0.7288, 0.7982, 0.9637], ["O", 0.0111, 0.3373, 0.7173], ["O", 0.2642, 0.047, 0.8617], ["O", 0.6812, 0.3957, 0.9618], ["O", 0.6577, 0.6289, 0.7136], ["Hf", 0.5365, 0.6971, 0.6947], ["O", 0.82, 0.155, 0.6594], ["O", 0.0326, 0.7532, 0.8967], ["O", 0.323, 0.115, 0.7211], ["O", 0.6758, 0.8658, 0.6659], ["O", 0.9861, 0.4844, 0.954], ["O", 0.0661, 0.3679, 0.8539], ["Hf", 0.404, 0.6978, 0.8827], ["O", 0.633, 0.8263, 0.7321], ["Si", 0.069, 0.8634, 0.7518], ["Hf", 0.6947, 0.3627, 0.7546], ["Hf", 0.2239, 0.8212, 0.812], ["O", 0.6721, 0.5142, 0.7691], ["O", 0.836, 0.1679, 0.9603], ["O", 0.4638, 0.5975, 0.9091], ["Si", 0.77, 0.0928, 0.8028], ["O", 0.4382, 0.8627, 0.9061], ["O", 0.1495, 0.3511, 0.6607], ["O", 0.7675, 0.9728, 0.8244], ["Si", 0.1113, 0.2659, 0.8705], ["O", 0.1061, 0.0162, 0.7647], ["O", 0.9021, 0.7796, 0.7557], ["Hf", 0.0079, 0.3381, 0.7617], ["O", 0.418, 0.1229, 0.9033], ["O", 0.1552, 0.3232, 0.9622], ["O", 0.5847, 0.8235, 0.8608], ["Hf", 0.5145, 0.2305, 0.9383], ["O", 0.4721, 0.0224, 0.8296], ["Hf", 0.789, 0.9866, 0.8711], ["Hf", 0.2876, 0.7078, 0.7484], ["O", 0.8706, 0.1904, 0.8928], ["O", 0.7065, 0.2868, 0.9167], ["O", 0.8946, 0.4797, 0.8863], ["O", 0.3777, 0.6177, 0.7243], ["O", 0.1415, 0.7809, 0.7695], ["O", 0.7989, 0.0655, 0.7085], ["O", 0.356, 0.639, 0.6676], ["Hf", 0.7715, 0.2799, 0.8669], ["O", 0.4679, 0.9917, 0.6669], ["O", 0.9904, 0.4832, 0.6672], ["O", 0.1413, 0.2938, 0.907], ["O", 0.1044, 0.846, 0.717], ["O", 0.5431, 0.3525, 0.7193], ["O", 0.0596, 0.7926, 0.8386], ["Hf", 0.7149, 0.099, 0.9264], ["O", 0.6035, 0.7104, 0.7921], ["O", 0.6378, 0.072, 0.8784], ["O", 0.189, 0.5808, 0.8968], ["O", 0.2825, 0.6172, 0.9593], ["Hf", 0.4266, 0.9856, 0.8753], ["O", 0.376, 0.6136, 0.838], ["Hf", 0.8559, 0.8363, 0.9302], ["O", 0.0171, 0.0981, 0.8616], ["Hf", 0.8307, 0.2946, 0.6924], ["O", 0.8612, 0.1392, 0.7726], ["O", 0.3231, 0.171, 0.9601], ["O", 0.2992, 0.353, 0.709], ["Hf", 0.1481, 0.4715, 0.9349], ["O", 0.69, 0.2059, 0.7254], ["Hf", 0.6674, 0.4844, 0.6868], ["Si", 0.4557, 0.1304, 0.8074], ["O", 0.9962, 0.0107, 0.9619], ["O", 0.709, 0.603, 0.919], ["Hf", 0.1971, 0.4801, 0.8191], ["O", 0.1276, 0.2859, 0.7967], ["O", 0.1448, 0.6155, 0.716], ["O", 0.1588, 0.8024, 0.6644], ["O", 0.4079, 0.2427, 0.8202], ["Hf", 0.5387, 0.8054, 0.8158], ["Hf", 0.2077, 0.462, 0.6955], ["Hf", 0.8337, 0.5101, 0.9292], ["O", 0.881, 0.4034, 0.7695], ["Hf", 0.0134, 0.6567, 0.6921], ["O", 0.8287, 0.4821, 0.7127], ["Hf", 0.6334, 0.0051, 0.7401], ["Si", 0.8194, 0.0177, 0.6762], ["O", 0.27, 0.3204, 0.8578], ["O", 0.7503, 0.942, 0.9169], ["O", 0.5382, 0.5349, 0.6644], ["O", 0.8472, 0.843, 0.8807], ["O", 0.4277, 0.9027, 0.7306], ["O", 0.4923, 0.4929, 0.9596]]}, "definitions": "The barrier for holes is the channel's valence edge less the insulator's, and that for electrons is the insulator's conduction edge less the channel's. By our own rule, the glass's valence edge passes over one filled level for every 20 anions, which in oxides usually puts it 0.2 to 0.7 eV under the highest, and with nitrogen can put it further. Its conduction edge passes over up to as many empty levels that are spread over fewer than ten atoms.", "notes_on_the_results": {"known_limit": "Against 12 measured cases on GaN and SiC, ten of this method's conduction edges were within about 0.8 eV, as often high as low. MgO's was about 3 eV too low, and that of an oxide of Al and Ti 1.5 eV too high. So a change in the barrier for electrons between insulators was no better than predicting none. "}, "run_times": ["r²SCAN and HSE06 on the channel's crystal (4 atoms): 11 s on 16 vCPUs (Intel Xeon).", "melt, quench and vibrations of the glass with PET-MAD, 6 runs (105 atoms): 2,193 to 2,435 s each on 4 vCPUs (AMD EPYC).", "r²SCAN relaxation of the glass in the DFT code, 6 runs (105 atoms): 224 to 977 s each on 16 vCPUs (AMD EPYC, Intel Xeon).", "levels of the glass in the DFT code, once with HSE06 and twice with dielectric-dependent PBE0, 6 runs (105 atoms): 405 to 776 s each on 16 vCPUs (AMD EPYC, Intel Xeon).", "melt and quench of the insulator on the channel with PET-MAD, 10 runs (282 atoms): 872 to 2,160 s each on 16 vCPUs (AMD EPYC, Intel Xeon).", "r²SCAN relaxation of the stack in the DFT code, 10 runs (372 atoms): 376 to 1,390 s each on 16 vCPUs (AMD EPYC, Intel Xeon)."]}